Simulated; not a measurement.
{"formula": "BaZnPF", "space_group": "P4/nmm", "property": "point defect", "of": {"defect": "Zn vacancy"}, "method": {"name": "r²SCAN supercell at one k-point, searched from several starting structures in PBEsol, corrected for its size, and set against HSE06's band edges", "program": "VASP 6.6.1, with our DFT code for the band edges and the permittivity, and pydefect 0.10.1 for the correction"}, "notes": ["Charges from +4 to −2 were calculated, in a supercell of 64 atoms whose images lie 11.7 Å apart. There, at one mean-value k-point, away from Γ, VASP relaxed 26 defect structures with PBEsol, and then, with r²SCAN, the best at each charge that the defect held. A relaxation stops, often at its first step in the second functional, once it is predicted to gain under 4 meV more in the first or 8 meV in the second, and that gain is counted. One that runs out of steps may have up to 50 meV left. The size correction (after Kumagai and Oba) uses a static permittivity of 12.8 to 17.4 by axis."], "caution": "Some of these results are doubtful; see the notes after them.", "structure": {"origin_choice": 2, "cell": {"a": 4.141, "c": 9.497}, "sites": [["Ba", "2c", 0.25, 0.25, 0.3312], ["Zn", "2a", 0.75, 0.25, 0], ["P", "2c", 0.25, 0.25, 0.8531], ["F", "2b", 0.75, 0.25, 0.5]], "relaxed_in": "r²SCAN", "starting_structure": "a measured one from the Crystallography Open Database"}, "values": {"host_band_gap_eV": 1.23, "stable_charges": null, "transition_levels": [{"charges": "+2/0", "above_valence_band_eV": 0.13, "below_conduction_band_eV": 1.1}, {"charges": "0/-2", "above_valence_band_eV": 0.25, "below_conduction_band_eV": 0.97}], "formation_energy_with_fermi_level_at_valence_band_top_eV": {"+2": 1.66, "+1": 2.7, "0": 1.92, "-2": 2.43}, "formation_energy_with_fermi_level_in_mid_gap_eV": 1.2, "growth_for_these_energies": {"favours_the_defect": "most", "chemical_potentials_from_elements_at_0_K_eV": {"Zn": -0.66}, "in_equilibrium_with": ["solid BaF₂ from the Materials Project", "solid BaP₂ from the Materials Project"]}, "opposite_growth": {"chemical_potentials_from_elements_at_0_K_eV": {"Zn": 0.0}, "in_equilibrium_with": ["elemental Zn"], "adds_to_formation_energy_eV": 0.66}}, "ground_state": {"method": "r²SCAN", "program": "our DFT code", "energy_above_hull_meV_per_atom": 0, "magnetic_order": "none"}, "notes_on_the_results": {"notes": ["Aligned by the mean electrostatic potential, HSE06's valence-band top lies 0.29 eV below r²SCAN's, and its conduction-band bottom 0.20 eV above r²SCAN's, whose gap is 0.74 eV with the supercell's settings. Unless it is said below, a deep level stays put while those edges move, so its depth changes by that edge's shift.", "The level (+2/0) takes more than one electron at once (negative U), and there the charge +1 lies 0.91 eV higher. The level (0/−2) takes more than one electron at once, but there the charge −1 lies 0.06 eV higher by a hydrogen-like estimate, so near that a negative U isn't shown.", "At a charge of −2, its 4 nearest P (at first 2.50 Å away) move about 0.1 Å outwards, and its 4 nearest Zn (at first 2.93 Å away) move about 0.15 Å inwards. At a charge of 0, its 4 nearest P (at first 2.50 Å away) move by up to 0.2 Å outwards and 0.8 Å inwards, and its 4 nearest Zn (at first 2.93 Å away) move by up to 0.5 Å outwards and 0.2 Å inwards, and two P have formed a bond of 2.34 Å. At a charge of +2, one P atom nearby moves 2.5 Å, into the empty site, and then has 2 P at 2.27 to 2.31 Å and 1 Zn at 2.70 Å.", "At a charge of +4 it or the atoms near it can rearrange, but the best such structure that was found seems to miss being stable by 0.35 eV (which isn't settled) where it comes nearest: one P atom nearby moves 2.4 Å, into the empty site, and then has 3 P at 2.23 to 2.28 Å.", "At a charge of 0 or above, the vacancy's holes can bond the anions around it in many ways. So further starting structures brought those anions together, or moved one towards the empty site. The most promising new structures, if any, were also relaxed in r²SCAN, and count where it finds them clearly lower. A still lower one isn't ruled out. That near the valence-band top, and at so high a charge, (+2/0) may not lie in the gap at all, given the error of the correction for the cell's size.", "This method gives each carrier all of its band edge's move from r²SCAN to HSE06, or none of it, though a carrier may really take a part. Carriers in a wide orbital are given all of it, which raises the calculated state by 0.6 eV at a charge of +4, 0.3 eV at +3 and 0.2 eV at +1, and may be too much. So the energy at a charge of +4 or +3 turns on that, and isn't settled. That leaves the list of stable charges unsettled.", "These numbers aren't settled, and are only for information. The charges that came out stable are +2, 0 and −2. With the Fermi level at the valence-band top, the formation energy came out at 2.01 eV at a charge of +4 and 1.80 eV at +3.", "F₂ is taken as no richer than at 1000 K and 1 bar, and all else is at 0 K. With the Fermi level less than 0.01 eV below the conduction-band bottom its energy is below zero, so it would form until it had pushed the Fermi level back.", "The level (+2/0) lies inside r²SCAN's own valence band, and would leave the gap if it moved with that edge to HSE06's. At a charge of +2 it has in effect become P on Zn's site beside a vacancy of P. No barrier to that change was calculated, so a plain vacancy may persist, with other levels. Only the nearest neighbours are listed, so longer bonds may be left out.", "The remaining notes are on the crystal's structure and ground state.", "At its size, the gap in r²SCAN is typically 20 to 40% too narrow, by our tests, and can be under half the real one."], "on_the_method": {"known_error": "This sort of defect wasn't checked systematically, but donors' levels deeper than 0.1 eV were 0.4 eV from measured ones on average, and anion vacancies' 0.6 eV; formation energies were 0.5 eV off for Schottky and Frenkel pairs, nearly all in halides, and a like calculation of neutral oxygen vacancies was 0.8 eV off."}}, "run_times": {"this_property": ["Our DFT code, r²SCAN single point (8 atoms, 64 k-points): 8 s on 4 vCPUs (AMD EPYC).", "Our DFT code, HSE06 single point (8 atoms, 147 k-points): 25 s on 16 vCPUs (Intel Xeon).", "Our DFT code, r²SCAN single point with band energies (8 atoms, 147 k-points, bands at 4 k-points): 6 s on 4 vCPUs (Intel Xeon).", "Our DFT code, r²SCAN DFPT Γ-point phonons, permittivity and Born charges with their ground state (8 atoms, 256 k-points, further k-points of its own for the field's response): 48 s on 16 vCPUs (AMD EPYC).", "pydefect, finite-size charge corrections, 27 runs: 2 to 4 s each on 4 vCPUs, summing to 66 s.", "Its runs, timed or not, include those on the perfect crystal, and any on an element, but not those behind its hull of competing phases."]}}